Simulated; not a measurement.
{"formula": "RbTlAl2Cl8", "space_group": "R-3", "property": "refractive index and optical absorption", "method": {"name": "r²SCAN+rVV10 by independent particles, moved to HSE06's gap, without excitons, local fields, phonons or spin–orbit coupling", "program": "dft", "known_error": "In our tests on 54 crystals with direct gaps over 1.2 eV, it missed the refractive index measured below the gap by 3% on average, while Abbe numbers were about a quarter too high, and absorption near the edge was often only half the measured."}, "notes": ["If p, d or f levels of Tl form a band edge, spin–orbit coupling mixes them, which can shrink the spread between polarisations.", "The onsets share the error of HSE06's gap. In our tests on ten halides of Tl or Pb, HSE06 without spin–orbit coupling missed the measured gap by 0.3 eV on average, either way.", "In our tests on five halides of Tl or Pb, HSE06's gap with the coupling was 0.4 to 1.0 eV narrower than the measured one.", "Coordinates of k are in the reciprocal axes of the conventional cell.", "The remaining notes are on the crystal's structure and ground state.", "Without spin–orbit coupling, the gap in r²SCAN+rVV10 of a halide of Tl or Pb is typically about 10% too narrow.", "With spin–orbit coupling a gap in r²SCAN+rVV10 is usually too narrow, so it needn't be nearer the real one than the gap without."], "caution": "Some of these results are doubtful; see the notes after them.", "structure": {"cell": {"a": 6.693, "c": 26.798}, "sites": [["Rb", "3a", 0, 0, 0], ["Tl", "3b", 0, 0, 0.5], ["Al", "6c", 0, 0, 0.2588], ["Cl", "6c", 0, 0, 0.3387], ["Cl", "18f", 0.0011, 0.4094, 0.4349]], "relaxed_in": "r²SCAN+rVV10", "starting_structure": "a calculated one from the Alexandria database"}, "values": {"refractive_index_at_long_wavelengths": 1.69, "electronic_permittivity": 2.86, "refractive_index_at_589_nm": 1.71, "refractive_index_at_589_nm_by_polarisation": {"across c": 1.72, "along c": 1.71}, "birefringence_at_long_wavelengths": 0.006, "birefringence_at_589_nm": 0.007, "abbe_number": 41, "onset_of_direct_absorption_at_1_per_μm_eV": 5.98, "onset_above_band_gap_eV": 0.05, "onset_of_direct_absorption_at_10_per_μm_eV": 6.47, "direct_absorption_at_589_nm_per_μm": 0, "efficiency_of_an_ideal_solar_cell_0.5_μm_thick_by_direct_absorption_percent": 0.0}, "ground_state": {"method": "r²SCAN+rVV10", "program": "dft", "energy_above_hull_meV_per_atom": 10, "magnetic_order": "none"}, "notes_on_the_results": {"notes": ["Every transition is moved up by 0.67 eV, which makes the least direct gap 5.96 eV, as in HSE06. The band gap in HSE06 is 5.93 eV, and without phonons nothing is absorbed between the two.", "The transition across r²SCAN+rVV10's least direct gap, at the zone-boundary point k = (0, 0, 1.5), is allowed: its Kane energy 2|p|²/m is 1.44 eV, as a mean over polarisations (0.00 across c and 4.3 along c).", "Some polarisation reaches 1 per μm at 5.96 eV, and at 6.32 eV all of them do, a spread of 0.36 eV. By axis, it is first reached at 6.32 eV across c and 5.96 eV along c.", "Up to 13 eV, the mean ε₂, smoothed by 0.1 eV, has peaks of 3.0 at 6.8 eV and 4.5 at 10.9 eV.", "Spin–orbit coupling, which is left out, narrows the least direct gap by 0.37 eV, and may move the onsets by as much."]}, "run_times": {"this_property": ["HSE06 single point with band energies (12 atoms, 25 k-points, bands at 4 k-points): 16 s on 16 vCPUs (AMD EPYC).", "r²SCAN+rVV10 single point with independent-particle optics (12 atoms, 81 k-points, 104 bands, k·p interpolation between the k-points): 1.8 min on 4 vCPUs (Intel Xeon).", "r²SCAN+rVV10 single point with independent-particle optics (12 atoms, 81 k-points, 1 k-point for the optics, 35 empty bands): 72 s on 4 vCPUs (Intel Xeon).", "Together these used 16 vCPU-minutes."]}}